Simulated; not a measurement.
{"formula": "TlIn(SeO4)2", "space_group": "C2/m", "property": "spin–orbit splittings at the band edges", "method": {"name": "r²SCAN with spin–orbit coupling", "program": "dft", "known_error": "In our tests on 11 semiconductors with no atom heavier than tellurium, r²SCAN's split-off energies were typically 5% under the measured ones (in Carrier and Wei, arXiv:cond-mat/0403409), while its gaps are usually too narrow, and its spin splittings have had only one test against measurement (Sakano et al., arXiv:1205.3005)."}, "notes": ["The bands, and so the gap, were made self-consistent with spin–orbit coupling, with no atom moved.", "The crystal has an inversion, which with time reversal keeps every level twofold, so no band's spins are split.", "Coordinates of k are in the reciprocal axes of the conventional cell.", "The remaining notes are on the crystal's structure and ground state.", "The gap in r²SCAN is typically 20 to 30% too narrow, by our tests."], "values": {"r²SCAN_gap_without_the_coupling_eV": 3.44, "r²SCAN_gap_with_the_coupling_eV": 3.41, "valence_top_at": "near k = (0, 0.46, 0.5)", "conduction_bottom_at": "zone-boundary point k = (0, 0, 0.5)", "valence_spin_splitting_meV": 0, "valence_spin_splitting_coefficient_α_eV_Å": 0, "conduction_spin_splitting_meV": 0, "conduction_spin_splitting_coefficient_α_eV_Å": 0}, "structure": {"cell": {"a": 8.516, "b": 5.597, "c": 8.379, "beta": 95.97}, "sites": [["Tl", "2a", 0, 0, 0], ["In", "2c", 0, 0, 0.5], ["Se", "4i", 0.3798, 0, 0.702], ["O", "4i", 0.2506, 0, 0.541], ["O", "4i", 0.3094, 0, 0.8736], ["O", "8j", 0.0062, 0.2608, 0.3105]], "relaxed_in": "r²SCAN", "starting_structure": "a calculated one, made by putting other elements into a structure from the Materials Project or the Crystallography Open Database and relaxing it with the learned potential PET-OMat"}, "ground_state": {"method": "r²SCAN", "program": "dft", "energy_above_hull_meV_per_atom": 0, "magnetic_order": "none"}, "notes_on_the_results": {"notes": ["Without the coupling, neither edge is a threefold level that lies clear of the other bands, so no split-off energy is given."]}, "run_times": {"this_property": ["r²SCAN+SOC single point with band energies (12 atoms, 48 k-points, with a search for the band edges over many further k-points): 12 s on 16 vCPUs (AMD EPYC)."]}}